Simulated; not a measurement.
{"material": "I-4 Ni₃P(110) on Fm-3m Ir(110)", "family": "joints between two conductors", "design": {"substrate": "Ir", "film": "Ni3P", "fit": 1}, "method": "One abrupt interface between two stoichiometric slabs in vacuum, at 0 K, with the film strained to the substrate. Indices are on the axes of each space group's standard setting. Each crystal was relaxed beforehand in r²SCAN+rVV10 in VASP. The learned potential PET-MAD ranked its faces and endings, and with D3 chose the arrangement, and but for magnetic metals and some other magnets set the film's thinning and inner displacements and each slab's far face, which DFT holds as they are. r²SCAN+rVV10 in our DFT code (PAW, 480 eV, dipole correction) relaxed up to 6 Å on each side of the interface, and the same atoms of each slab alone, for up to three pairs of endings. The values are those of the pair with the highest work of separation less the cost of its two cuts, which is the potential's less what the bare slabs gain in DFT.", "check_against_measurements": {"summary": "The works were compared with published values for 30 pairs. The 6 pairs of solid elements, whose values rest on estimated surface energies, were 0.27 J/m² off (root mean square), but the 24 of a metal on a carbide, nitride or boride, mostly measured as liquid drops and then raised by 28% (the median by which the solid metals' calculated surface energies exceed their liquids' measured surface tensions), were 1.3 J/m² too high on average, and their differences hardly beat predicting none (1.15 against 1.26 J/m²). The work functions of 41 faces, nearly all of elements, were 0.31 eV off, and 0.11 eV too low on average. Works between other compounds, and the distance, are unchecked. About a fifth of the library was added after this comparison: most of its magnets, ordered alloys and semimetals, every crystal of over 24 atoms, and those with Pr, Nd or a noble gas.", "properties": {"work of separation": {"bar": "missed, with an error in a change of 1.18 J/m², against a bar of 0.45 and 1.44 for predicting no change", "least_change_taken_as_resolved": "1.45 J/m²"}, "contact potential": {"bar": "missed, with an error in a change of 0.41 eV, against a bar of 0.30 and 0.82 for predicting no change", "least_change_taken_as_resolved": "0.45 eV"}}}, "warnings": ["Nothing tests how far the two crystals would react in time, or whether this interface could be grown. Other faces, endings or oxygen contents can give very different values."], "caution": "Some of these results are doubtful; see the notes after them.", "substrate": {"formula": "Ir", "space_group": "Fm-3m", "lattice_lengths_A": [3.833, 3.833, 3.833], "face": "(110)", "cells_in_the_ending": 1, "outer_planes_before_relaxing": "Ir, Ir at 1.4 Å, Ir at 2.7 Å", "bare_work_function_eV": 5.06}, "film": {"formula": "Ni3P", "space_group": "I-4", "lattice_lengths_A": [8.844, 8.844, 4.317], "face": "(110)", "cells_in_the_ending": 1, "outer_planes_before_relaxing": "Ni₂, NiP at 0.4 Å, P at 1.0 Å, Ni at 1.3 Å", "on_the_relaxed_bare_face": "each element's outermost atom lies at a depth of 0.0 Å for Ni and 0.1 Å for P", "note": "The lattice lengths are the unstrained crystal's, and the bare levels the strained film's.", "bare_work_function_eV": 4.89}, "fit": "3 cells of Ni₃P(110) on 8 of Ir(110), with [1-1-1] along [1-1-1], in 83.1 Å² and 168 atoms; the film is strained by +2.5% and +0.1% in the plane and −1.1% along its normal", "values": {"work_of_separation_J_per_m2": 3.94, "shortest_distance_across_A": 2.26, "contact_potential_eV": -0.17}, "standard_errors": {}, "definitions": {"work_of_separation_J_per_m2": "The energy to part the interface into two relaxed slabs, with the film still strained.", "shortest_distance_across_A": "The shortest distance between an atom of the substrate and one of the film.", "contact_potential_eV": "The film's work function less the substrate's, on the bare faces that join."}, "search": ["the learned potential PET-MAD, with D3's dispersion, relaxed 32 placings, and has a work of separation of 3.92 J/m² for this one", "Ni₃P ends, before relaxing and in one cell of its face, in Ni₂, NiP at 0.4 Å, P at 1.0 Å, Ni at 1.3 Å"], "other_endings": [], "bonding": "shortest distance across 2.26 Å (P–Ir, the film's atom first); contacts within 1.17 times their covalent radii and 0.7 Å of both atoms' shortest: P–Ir 6.0 per nm² at 2.26–2.41 Å, Ni–Ir 30.1 per nm² at 2.38–2.92 Å", "structure": {"cell_A": [[5.42, 3.833, 0.0], [-5.42, 11.498, 0.0], [0.0, 0.0, 38.4]], "symbols": "Ir Ir Ir Ir Ir Ir Ir Ir Ir Ir Ir Ir Ir Ir Ir Ir Ir Ir Ir Ir Ir Ir Ir Ir Ir Ir Ir Ir Ir Ir Ir Ir Ir Ir Ir Ir Ir Ir Ir Ir Ir Ir Ir Ir Ir Ir Ir Ir Ir Ir Ir Ir Ir Ir Ir Ir Ir Ir Ir Ir Ir Ir Ir Ir Ir Ir Ir Ir Ir Ir Ir Ir Ni Ni P Ni P Ni Ni Ni Ni Ni Ni P Ni P Ni Ni Ni Ni P Ni P Ni Ni Ni Ni Ni Ni P Ni P Ni Ni Ni Ni P Ni P Ni Ni Ni Ni Ni Ni P Ni P Ni Ni Ni Ni P Ni P Ni Ni Ni Ni Ni Ni P Ni P Ni Ni Ni Ni P Ni P Ni Ni Ni Ni Ni Ni P Ni P Ni Ni Ni Ni P Ni P Ni Ni Ni Ni Ni Ni P Ni P Ni Ni", "substrate_atoms": 72, "positions_from_the_learned_potential_A": [[-2.71, 7.66, 7.62], [-1.35, 9.58, 8.82], [-2.71, 7.66, 10.22], [-1.35, 9.58, 11.6], [-2.71, 7.67, 12.92], [-1.36, 9.58, 14.28], [-2.71, 7.65, 15.66], [-1.39, 9.57, 17.0], [-2.75, 7.65, 18.36], [-2.71, 11.5, 7.62], [-1.35, 13.41, 8.82], [-2.71, 11.5, 10.22], [-1.35, 13.41, 11.6], [-2.71, 11.5, 12.92], [-1.35, 13.41, 14.28], [-2.73, 11.5, 15.61], [-1.36, 13.41, 17.03], [-2.73, 11.47, 18.2], [-5.42, 11.5, 7.62], [1.36, 1.92, 8.82], [-5.42, 11.5, 10.22], [1.36, 1.92, 11.6], [0.0, 0.0, 12.92], [1.35, 1.92, 14.27], [-5.42, 11.5, 15.64], [1.36, 1.94, 17.02], [-5.38, 11.46, 18.31], [0.0, 3.83, 7.62], [1.36, 5.75, 8.82], [0.0, 3.83, 10.22], [1.36, 5.75, 11.6], [-0.0, 3.83, 12.92], [1.36, 5.76, 14.27], [-0.01, 3.86, 15.65], [1.37, 5.76, 16.97], [0.06, 3.84, 18.29], [0.0, 7.66, 7.62], [1.36, 9.58, 8.82], [0.0, 7.66, 10.22], [1.36, 9.58, 11.6], [-0.0, 7.67, 12.92], [1.36, 9.58, 14.29], [0.0, 7.67, 15.66], [1.35, 9.58, 17.03], [-0.03, 7.74, 18.34], [0.0, 11.5, 7.62], [-4.06, 9.58, 8.82], [0.0, 11.5, 10.22], [-4.06, 9.58, 11.6], [0.0, 11.5, 12.92], [-4.07, 9.57, 14.28], [-0.01, 11.48, 15.68], [-4.09, 9.54, 17.0], [-0.06, 11.48, 18.39], [2.71, 3.83, 7.62], [4.07, 5.75, 8.82], [2.71, 3.83, 10.22], [4.07, 5.75, 11.6], [2.71, 3.83, 12.92], [4.07, 5.76, 14.28], [2.71, 3.83, 15.64], [4.11, 5.75, 17.01], [2.78, 3.85, 18.27], [2.71, 7.66, 7.62], [-1.35, 5.75, 8.82], [2.71, 7.66, 10.22], [-1.35, 5.75, 11.6], [2.71, 7.67, 12.92], [-1.36, 5.75, 14.29], [2.72, 7.67, 15.69], [-1.36, 5.76, 17.08], [2.75, 7.64, 18.41], [-0.08, 5.31, 30.78], [3.12, 7.77, 30.72], [-2.22, 6.08, 30.61], [2.72, 5.26, 30.52], [4.81, 4.42, 30.22], [-0.51, 2.77, 29.76], [1.06, 4.78, 28.75], [-1.44, 5.02, 28.67], [2.56, 6.89, 28.39], [3.68, 4.63, 28.26], [-0.28, 2.98, 27.36], [-1.78, 6.36, 27.04], [0.24, 5.4, 26.48], [-0.39, 0.98, 26.51], [-1.97, 4.32, 26.17], [2.86, 5.63, 26.11], [-1.99, 6.48, 24.8], [-0.56, 2.53, 24.83], [-0.5, 4.7, 24.46], [4.68, 3.88, 24.44], [2.95, 5.52, 23.88], [3.09, 7.75, 23.52], [-0.78, 6.04, 22.7], [0.41, 3.71, 22.7], [4.52, 5.53, 22.46], [1.83, 5.94, 21.99], [3.18, 8.16, 21.13], [-0.11, 4.92, 20.97], [-1.39, 6.56, 20.26], [3.07, 6.21, 20.21], [-0.27, 2.81, 20.45], [4.25, 4.41, 20.31], [-3.69, 7.87, 30.78], [-0.49, 10.33, 30.72], [-0.42, 12.46, 30.61], [-0.89, 7.81, 30.52], [1.2, 6.98, 30.22], [1.3, 9.16, 29.76], [-2.55, 7.33, 28.75], [0.37, 11.41, 28.67], [-1.05, 9.45, 28.39], [0.07, 7.19, 28.26], [1.53, 9.37, 27.36], [0.02, 12.75, 27.04], [-3.37, 7.95, 26.48], [1.42, 7.36, 26.51], [-0.17, 10.71, 26.17], [-0.76, 8.19, 26.11], [-0.06, 12.82, 24.8], [1.26, 8.92, 24.77], [1.35, 11.08, 24.34], [1.0, 6.47, 24.42], [-0.59, 8.06, 23.85], [-0.5, 10.29, 23.51], [1.12, 12.46, 22.58], [2.17, 10.17, 22.42], [0.8, 8.2, 22.18], [-1.76, 8.42, 22.03], [-0.09, 10.7, 21.12], [-3.48, 7.7, 20.64], [0.39, 13.21, 20.19], [-0.34, 8.65, 20.39], [1.57, 9.5, 19.73], [1.08, 5.88, 19.49], [3.53, 2.76, 30.78], [1.32, 1.39, 30.72], [1.39, 3.52, 30.61], [-4.51, 10.37, 30.52], [-2.42, 9.53, 30.22], [-2.31, 11.71, 29.76], [-0.75, 13.72, 28.75], [2.18, 2.46, 28.67], [-4.66, 12.0, 28.39], [-3.54, 9.74, 28.26], [-2.08, 11.92, 27.36], [1.83, 3.81, 27.04], [3.85, 2.84, 26.48], [-2.2, 9.92, 26.51], [1.64, 1.76, 26.17], [-4.37, 10.74, 26.11], [1.63, 3.91, 24.84], [-2.31, 11.44, 24.8], [-2.24, 13.63, 24.49], [-2.59, 9.0, 24.41], [-4.16, 10.6, 23.85], [1.32, 1.35, 23.69], [2.89, 3.5, 22.77], [-1.35, 12.68, 22.68], [-2.74, 10.73, 22.23], [0.13, 14.83, 22.05], [1.58, 1.58, 21.36], [-1.79, 13.99, 20.99], [1.86, 3.84, 20.53], [-3.96, 11.3, 20.18], [-1.79, 12.04, 20.31], [-2.38, 9.61, 19.98]], "relaxed_positions_A": [[-2.71, 7.66, 7.62], [-1.35, 9.58, 8.82], [-2.71, 7.66, 10.22], [-1.35, 9.58, 11.6], [-2.71, 7.67, 12.92], [-1.35, 9.57, 14.28], [-2.71, 7.65, 15.65], [-1.38, 9.57, 16.98], [-2.74, 7.66, 18.34], [-2.71, 11.5, 7.62], [-1.35, 13.41, 8.82], [-2.71, 11.5, 10.22], [-1.35, 13.41, 11.6], [-2.71, 11.5, 12.92], [-1.35, 13.41, 14.29], [-2.73, 11.5, 15.62], [-1.36, 13.41, 17.0], [-2.72, 11.46, 18.21], [-5.42, 11.5, 7.62], [1.36, 1.92, 8.82], [-5.42, 11.5, 10.22], [1.36, 1.92, 11.6], [0.0, 0.0, 12.92], [1.35, 1.92, 14.27], [-5.41, 11.5, 15.64], [1.36, 1.94, 17.0], [-5.4, 11.45, 18.31], [0.0, 3.83, 7.62], [1.36, 5.75, 8.82], [0.0, 3.83, 10.22], [1.36, 5.75, 11.6], [0.0, 3.83, 12.92], [1.36, 5.75, 14.27], [-0.01, 3.85, 15.65], [1.37, 5.75, 16.96], [0.06, 3.84, 18.29], [0.0, 7.66, 7.62], [1.36, 9.58, 8.82], [0.0, 7.66, 10.22], [1.36, 9.58, 11.6], [0.0, 7.67, 12.92], [1.36, 9.58, 14.29], [0.01, 7.67, 15.65], [1.35, 9.59, 17.01], [-0.03, 7.74, 18.35], [0.0, 11.5, 7.62], [-4.06, 9.58, 8.82], [0.0, 11.5, 10.22], [-4.06, 9.58, 11.6], [0.0, 11.5, 12.92], [-4.07, 9.57, 14.28], [-0.01, 11.48, 15.67], [-4.08, 9.55, 16.97], [-0.05, 11.5, 18.39], [2.71, 3.83, 7.62], [4.07, 5.75, 8.82], [2.71, 3.83, 10.22], [4.07, 5.75, 11.6], [2.71, 3.83, 12.92], [4.07, 5.75, 14.28], [2.71, 3.83, 15.63], [4.1, 5.76, 16.99], [2.77, 3.85, 18.28], [2.71, 7.66, 7.62], [-1.35, 5.75, 8.82], [2.71, 7.66, 10.22], [-1.35, 5.75, 11.6], [2.71, 7.67, 12.92], [-1.35, 5.75, 14.29], [2.71, 7.67, 15.68], [-1.36, 5.75, 17.03], [2.75, 7.64, 18.4], [-0.08, 5.33, 30.8], [3.13, 7.79, 30.75], [-2.22, 6.1, 30.64], [2.72, 5.28, 30.54], [4.81, 4.44, 30.24], [-0.51, 2.79, 29.79], [1.06, 4.8, 28.78], [-1.43, 5.04, 28.7], [2.57, 6.91, 28.41], [3.69, 4.65, 28.29], [-0.28, 3.0, 27.38], [-1.78, 6.38, 27.06], [0.24, 5.42, 26.51], [-0.39, 1.0, 26.53], [-1.97, 4.34, 26.2], [2.86, 5.65, 26.13], [-2.0, 6.49, 24.82], [-0.58, 2.53, 24.84], [-0.51, 4.72, 24.48], [4.7, 3.89, 24.46], [2.94, 5.53, 23.88], [3.09, 7.77, 23.52], [-0.8, 6.05, 22.71], [0.39, 3.72, 22.72], [4.51, 5.52, 22.48], [1.8, 5.96, 21.99], [3.17, 8.2, 21.13], [-0.1, 4.94, 20.97], [-1.41, 6.56, 20.25], [3.07, 6.24, 20.23], [-0.27, 2.83, 20.47], [4.25, 4.44, 20.33], [-3.69, 7.89, 30.8], [-0.49, 10.35, 30.75], [-0.41, 12.48, 30.64], [-0.89, 7.83, 30.54], [1.2, 7.0, 30.24], [1.3, 9.18, 29.79], [-2.55, 7.35, 28.78], [0.37, 11.43, 28.7], [-1.05, 9.47, 28.41], [0.07, 7.21, 28.29], [1.53, 9.39, 27.38], [0.03, 12.77, 27.06], [-3.37, 7.97, 26.51], [1.42, 7.38, 26.53], [-0.16, 10.73, 26.2], [-0.75, 8.21, 26.13], [-0.05, 12.83, 24.81], [1.25, 8.93, 24.79], [1.34, 11.08, 24.36], [0.98, 6.48, 24.42], [-0.61, 8.08, 23.87], [-0.49, 10.32, 23.49], [1.11, 12.47, 22.57], [2.16, 10.19, 22.42], [0.81, 8.21, 22.23], [-1.76, 8.42, 22.04], [-0.1, 10.7, 21.08], [-3.51, 7.73, 20.62], [0.34, 13.26, 20.18], [-0.31, 8.62, 20.42], [1.55, 9.53, 19.67], [1.11, 5.84, 19.45], [3.54, 2.78, 30.8], [1.32, 1.41, 30.75], [1.39, 3.54, 30.64], [-4.5, 10.39, 30.54], [-2.42, 9.55, 30.24], [-2.31, 11.73, 29.79], [-0.74, 13.74, 28.78], [2.18, 2.48, 28.7], [-4.66, 12.02, 28.41], [-3.54, 9.76, 28.29], [-2.08, 11.94, 27.38], [1.83, 3.83, 27.06], [3.86, 2.86, 26.51], [-2.19, 9.94, 26.53], [1.64, 1.78, 26.2], [-4.37, 10.76, 26.13], [1.61, 3.94, 24.87], [-2.3, 11.44, 24.81], [-2.22, 13.63, 24.52], [-2.61, 9.01, 24.42], [-4.17, 10.62, 23.87], [1.33, 1.38, 23.71], [2.88, 3.5, 22.82], [-1.36, 12.68, 22.69], [-2.75, 10.72, 22.25], [0.12, 14.82, 22.06], [1.56, 1.57, 21.39], [-1.81, 14.01, 21.0], [1.87, 3.84, 20.57], [-3.97, 11.3, 20.2], [-1.82, 12.05, 20.34], [-2.38, 9.61, 20.0]], "largest_force_eV_per_A": 0.02}, "notes_on_the_results": {"warnings": ["The joined cell has rearranged, moving an atom of Ni in Ni₃P by 1.2 Å, and another search could end elsewhere."]}, "run_times": ["structure search with the learned potential PET-MAD and D3 (168 atoms): 343 s on 16 vCPUs (AMD EPYC).", "r²SCAN+rVV10 relaxation of a slab in our DFT code, 3 runs (72 to 168 atoms): 104 to 988 s each on 16 vCPUs (AMD EPYC, Intel Xeon).", "r²SCAN+rVV10 single point of a slab in our DFT code (168 atoms): 451 s on 60 vCPUs (Intel Xeon).", "r²SCAN+rVV10 single point of a slab in our DFT code, 2 runs (72 to 96 atoms): 99 to 250 s each on 16 vCPUs (AMD EPYC)."]}